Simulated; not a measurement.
{"formula": "Ni2MnSe4", "space_group": "C2/m", "property": "magnetic ground state among collinear orders", "method": {"name": "r²SCAN", "program": "dft", "known_error": "On metals of V to Ni other than oxides and halides in our tests, it told rightly whether a magnet has a net moment or is an antiferromagnet in 82 of 96, made strong magnets' net moments 14% too large on average, and gave moments to 13 of 22 that have no magnetic order. Its competing phases and elements may have used any of our builds. Put on one zero, their energies agreed within 0.13 meV per atom in nine of ten, but about one magnetic run in fifty ended in another state."}, "notes": ["The moments are spins alone, and a site's is that within a sphere whose radius is about 0.4 of its atom's shortest bond.", "A label such as Se2 counts that element's sites, in the structure's order.", "Plain r²SCAN's moments in the antiferromagnetic metals that we tested were about right where the measured ones are large, but 1 to 2 μB too high where those are about 2 μB or less. Plain r²SCAN also gives moments, small or large, to many metals that have no magnetic order.", "Without a U, r²SCAN can turn an insulating sulfide or selenide with moments into a metal, as r²SCAN did GaV₄S₈ in our tests, though most such metals had no gap in HSE06 either."], "caution": "Some of these results are doubtful; see the notes after them.", "values": {"magnetic_order": "antiferromagnetic", "kind_of_order_is_decided_in_this_method": false, "net_moment_μB_per_formula_unit": 0.0, "site_moments_μB": {"Ni": [0.84, -0.84], "Mn": [3.86, -3.86], "Se2": [0.09, -0.09]}, "list_of_orders": [{"order": "the ground state's order (spins opposed in none of the Mn–Mn pairs at 3.63 Å, all at 6.26 Å and none at 6.64 Å)", "energy_meV_per_magnetic_atom": -3.8}, {"order": "parallel spins on Mn with Ni opposed", "energy_meV_per_magnetic_atom": 0}, {"order": "spins opposed in none of the Mn–Mn pairs at 3.63 Å, all at 6.26 Å and all at 6.64 Å", "energy_meV_per_magnetic_atom": 15.1}, {"order": "parallel spins on Mn with Ni opposed and other moments on Ni", "energy_meV_per_magnetic_atom": 25}, {"order": "spins opposed in all of the Mn–Mn pairs at 3.63 Å, none at 6.26 Å and half at 6.64 Å", "energy_meV_per_magnetic_atom": 27}]}, "structure": {"cell": {"a": 12.872, "b": 3.608, "c": 6.269, "beta": 118.52}, "sites": [["Ni", "4i", 0.258, 0, 0.2767], ["Mn", "2a", 0, 0, 0], ["Se", "4i", 0.129, 0, 0.462], ["Se", "4i", 0.3624, 0, 0.0269]], "relaxed_in": "r²SCAN", "starting_structure": "a calculated one from the Alexandria database"}, "ground_state": {"method": "r²SCAN", "program": "dft", "energy_above_hull_meV_per_atom": 57}, "notes_on_the_results": {"notes": ["By their coarse meshes of k-points, the list's energies can be several meV off.", "The magnetic order is undecided, since the lowest states are too close to rank with confidence. One of them has a net moment of 2.1 μB per formula unit, and the values are for another. Spins are opposed in all of the Mn–Ni pairs at 2.92 Å and in all of the Ni–Ni pairs at 3.42 Å. The spins form alternating (001) layers, 1.5 to 2.5 Å apart.", "This is the lowest state found from 14 collinear starts. The list's distances and energies, per Ni or Mn atom, are from rougher runs with fewer k-points, on the structure relaxed from parallel spins. With the two compared states relaxed and with the full k-points, this state lies 3.7 meV per Ni or Mn atom below the state whose large Mn spins are parallel. The list leaves out further states, from +34 up."]}}